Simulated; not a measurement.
{"material": "amorphous Sb₃₆Ge₂₈Se₃₆", "nominal_atomic_percent": {"Ge": 28.0, "Sb": 36.0, "Se": 36.0}, "how_its_cells_were_made": "A learned potential (a NEP) cooled 6 melts of about 100 atoms (starting temperature 1200 K) at 0.7 K/ps, under 0.3 GPa, and another, PET-MAD, annealed them. VASP, in r²SCAN+rVV10 without spin, then relaxed each glass's atoms and volume at 0 K. The melts were cooled under a load, which was chosen to bring six trial glasses near their measured densities. So fast a quench leaves more disorder than a real glass has, and the composition may really crystallise or unmix.", "cell": "Number 3 of 6. One cell's values scatter about the glass's.", "atoms_in_the_cell": {"Ge": 28, "Sb": 36, "Se": 36}, "structure": {"method": "A learned potential's quench, last relaxed in r²SCAN+rVV10 by our DFT code.", "cubic_cell_side_angstrom": 14.287, "positions_angstrom": {"Ge": [[6.56, 3.12, 3.28], [5.69, 14.21, 10.14], [10.81, 12.54, 0.02], [5.51, 3.5, 9.33], [8.7, 9.84, 4.82], [12.89, 2.76, 5.33], [14.08, 6.47, 6.32], [5.69, 11.65, 3.31], [9.72, 6.12, 5.65], [12.1, 14.06, 1.52], [8.79, 7.36, 0.18], [9.54, 10.88, 1.31], [10.09, 9.53, 11.73], [13.94, 4.99, 2.13], [1.2, 8.8, 14.27], [1.68, 8.05, 6.05], [7.57, 0.2, 1.59], [0.59, 2.69, 1.94], [8.15, 6.42, 3.64], [0.65, 1.26, 8.72], [13.42, 0.78, 10.79], [9.16, 11.45, 8.44], [7.8, 2.79, 9.92], [6.32, 2.53, 13.22], [2.52, 11.29, 3.85], [11.66, 13.75, 7.96], [13.47, 1.39, 0.35], [1.01, 4.64, 7.45]], "Sb": [[3.7, 11.47, 11.09], [2.82, 3.13, 6.18], [12.32, 11.13, 12.14], [5.09, 1.09, 4.22], [1.16, 11.23, 7.88], [10.03, 6.81, 12.18], [2.79, 5.39, 0.23], [3.13, 2.55, 1.04], [7.96, 11.15, 11.98], [12.92, 10.09, 8.83], [12.5, 5.29, 4.39], [0.64, 4.59, 12.71], [7.92, 5.84, 7.8], [5.48, 4.24, 6.79], [4.77, 13.76, 12.62], [0.51, 14.16, 12.94], [7.6, 6.85, 10.57], [12.15, 7.4, 7.97], [11.42, 2.77, 13.68], [7.51, 13.84, 4.25], [6.24, 8.26, 0.12], [1.17, 7.23, 2.26], [13.29, 12.6, 3.35], [1.58, 13.2, 2.27], [2.39, 11.21, 0.28], [4.91, 13.87, 1.76], [13.15, 8.65, 3.33], [3.77, 7.07, 4.63], [2.76, 1.61, 12.57], [0.83, 6.91, 10.99], [6.08, 9.04, 11.59], [11.24, 0.65, 5.12], [4.94, 5.61, 10.9], [7.04, 11.0, 0.41], [8.69, 1.4, 6.2], [12.58, 5.4, 14.16]], "Se": [[13.51, 8.63, 12.96], [10.73, 1.38, 2.65], [5.32, 4.92, 13.41], [3.7, 9.94, 2.22], [7.66, 2.63, 1.13], [8.0, 0.42, 9.77], [12.2, 2.79, 11.21], [4.29, 1.49, 9.01], [9.83, 11.57, 3.6], [9.7, 9.2, 9.37], [8.86, 13.99, 13.86], [10.49, 8.44, 5.41], [13.35, 3.11, 7.72], [2.03, 4.88, 9.53], [14.01, 13.81, 7.26], [8.62, 3.35, 4.52], [2.19, 8.75, 8.28], [2.62, 4.74, 4.16], [3.05, 8.0, 13.01], [10.55, 8.77, 1.02], [8.32, 3.49, 12.13], [12.71, 6.23, 10.18], [4.19, 11.77, 5.39], [0.44, 1.65, 4.14], [13.15, 10.61, 1.67], [11.4, 11.41, 7.11], [1.38, 12.35, 10.26], [7.22, 8.63, 3.38], [11.61, 13.44, 10.47], [9.31, 5.57, 1.68], [5.95, 5.43, 3.16], [9.47, 3.87, 8.58], [0.63, 10.04, 4.98], [4.74, 6.71, 7.01], [7.55, 10.82, 6.62], [5.28, 12.13, 9.09]]}}, "density": {"method": "The volume that VASP's r²SCAN+rVV10 gave after the learned potential's quench.", "known_error": "It was about 4% under the measured density in 32 chalcogenide glasses and films.", "g_per_cm3": 5.27}, "thermal_conductivity": {"method": "Calculated by the harmonic theory of Allen and Feldman, in r²SCAN+rVV10 without spin, by our plane-wave PAW DFT code. That relaxed the cell's atoms again at its volume, to 0.003 eV/Å, and found its force constants by perturbation theory, at 300 eV and Γ. They were interpolated to 4×4×4 wavevectors. The long-ranged forces of the Born charges are left out in this cell, where the filled and empty levels at that k-point, which may be a defect's, lie within 0.5 eV, and the levels there are smeared by 0.05 eV. A mode's diffusivity sums its couplings to the others by the heat flux, and we gave that sum's delta function a Gaussian's standard deviation of 0.37 meV, which is four spacings of the lower half of the modes. The modes have Bose–Einstein statistics, and the structure is frozen at every temperature. Anharmonicity, the long free paths of sound waves, any electrons' heat and a film's interfaces are left out.", "known_error": "It usually reads low, and it failed its check on changes. For about 35 chalcogenide glasses and films at room temperature, it gave a median of about 0.75 of the measured value, and 0.6 to 1.15 for eight in ten. Most bulk selenides read about 0.7, as did Ge₂Sb₂Te₅, the best-measured film, while one laboratory's films and two Te-rich glasses mostly read high. It followed the changes among bulk Ge–Ga–Se glasses, but among like tellurides it did worse than assuming none. Other temperatures are unchecked, and many such glasses soften or crystallise below 600 K.", "at_300_k_w_per_m_k": 0.149, "along_x_y_and_z_at_300_k_w_per_m_k": [0.129, 0.164, 0.153], "by_temperature_w_per_m_k": {"100 K": 0.137, "150 K": 0.144, "200 K": 0.147, "250 K": 0.148, "300 K": 0.149, "400 K": 0.149, "500 K": 0.15, "600 K": 0.15}}, "run_times": ["r²SCAN+rVV10 relaxation, perturbation theory and Allen–Feldman sums in our DFT code (100 atoms): 949 s on 16 vCPUs (AMD EPYC)."]}